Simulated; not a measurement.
{"formula": "Cr2C", "space_group": "Pbcn", "property": "magnetocrystalline anisotropy and orbital moments", "method": {"name": "r²SCAN with spin–orbit coupling, in the projected form, by second variation, summed by tetrahedra, without the spins' canting", "program": "dft", "known_error": "On 20 ferromagnetic metals in our tests, given their measured structures and orders, it had the measured easy direction for 16 and the anisotropy constant within a factor of two for 10, but another order can reverse its sign. r²SCAN has no unique form for spins that can tilt. On 60 random magnets with small cells, in the DFT code but with smearing, older PAW data and coarser k-meshes, the spin–orbit part in its multicollinear form, which we trust less, differed from the projected form's by a median of 21%, and had the other sign for 6."}, "notes": ["The anisotropy is for 0 K, and includes the dipolar energy. We haven't tested the orbital moments against measurements.", "The remaining notes are on the crystal's structure and ground state.", "r²SCAN puts the magnetic metals Cr, Fe and Co too low in energy beside many of their compounds, so one that has been made can seem unstable, most of all where that element is among its competing phases.", "r²SCAN can give a metal moments that are too large, or that the real one lacks, and can choose the wrong order."], "caution": "The crystal's structure or ground state is in some doubt; see the notes after the results.", "values": {"anisotropy_constant_MJ_per_m3": 0.089, "anisotropy_energy_meV_per_magnetic_atom": 0.0088, "easy_axis": "c", "hard_axis": "b", "direction_is_clear_of_the_k_point_error": true, "orbital_moments_μB": {"spins along c": {"Cr": -0.009}, "spins along a": {"Cr": -0.009}}}, "structure": {"cell": {"a": 4.524, "b": 5.611, "c": 4.99}, "sites": [["Cr", "8d", 0.2381, 0.103, 0.0741], ["C", "4c", 0, 0.3558, 0.25]], "relaxed_in": "r²SCAN", "starting_structure": "a calculated one from the Alexandria database"}, "ground_state": {"method": "r²SCAN", "program": "dft", "energy_above_hull_meV_per_atom": 5, "magnetic_order": "antiferromagnetic"}, "notes_on_the_results": {"notes": ["In the calculated order, spins are opposed in all of the Cr–Cr pairs at 2.55 Å and in all at 2.75 Å. The real crystal's pattern can be another.", "Spin–orbit coupling is added to the collinear state by second variation. In r²SCAN the spin moments within atomic spheres are Cr ±1.88, C ±0.08 μB.", "The easiest direction is c. Spins along a cost 0.0088 meV per magnetic atom more, and along b, the hardest, 0.0480. The barrier between the first two is K = 0.089 MJ/m³, to within about 0.009 from the k-points and how they are summed.", "In meV per magnetic atom, the energy along a less that along c is made of +0.0136 from spin–orbit coupling in second variation with smearing, +0.0017 from removing the smearing and −0.0065 from the dipolar fields between the atoms (without a sample's shape). Half the change in each element's spin–orbit energy is Cr +0.0145, C −0.0003. That splits what two elements cause together equally between them, and would add up to the first part if second order were exact.", "Orbital moments are means over a site's atoms, projected on orthogonalised (Löwdin) atomic orbitals, in second variation, and positive where parallel to the atom's spin.", "The dipolar part is summed over the spin density of the run without spin–orbit coupling. It leaves out each atom's field on itself, taking an atom to be all the points that lie nearest to it. With touching spheres as the atoms, it would be −0.0060 meV per magnetic atom, in place of −0.0065.", "In its projected form, r²SCAN sees the spin density only along the direction that is being tested, so a tilt of the spins away from that direction has no exchange field. Symmetry lets the spins cant when they lie along some of these directions. The projected form leaves out the energy of that canting, which can exceed the whole anisotropy, and reverse its sign.", "The finest k-mesh has 10,800 points. The directions' energies are summed on it by tetrahedra, which have no smearing but converge more slowly with the k-mesh. The density, the spin and orbital moments and the elements' shares have a Gaussian smearing of 0.1 eV. The PAW data and the cutoff, of 528 eV, are the defaults of the DFT code.", "The remaining notes are on the crystal's structure and ground state.", "Learned potentials relaxed some other structures of this formula and put them higher, and DFT didn't calculate them, so one may still be lower."]}, "run_times": {"this_property": ["r²SCAN single point (12 atoms, 400 k-points, spin-polarised): 24 s on 8 vCPUs (Intel Xeon).", "NumPy and SciPy, dipolar sum over the spin density: 3 s on 8 vCPUs (Intel Xeon).", "r²SCAN single point with force-theorem magnetic anisotropy, continued from the converged state, 2 runs (12 atoms, 400 k-points, spin-polarised): 4.6 min (3,200-point k-mesh for the non-self-consistent bands) and 15 min (10,800-point k-mesh for the non-self-consistent bands) on 8 vCPUs (Intel Xeon).", "Together these used 2.6 vCPU-hours."]}}